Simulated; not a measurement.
{"formula": "Zr3NbCo8", "space_group": "R3m", "property": "plasma frequency and Fermi velocity", "method": {"name": "r²SCAN", "program": "The DFT code and BoltzTraP2 26.3.1", "known_error": "In our tests on 28 metals, its plasma frequencies missed the measured ones by 13% in the median and were mostly too high, most of all in the magnets Fe and FeSn, at 1.7 and 2.6 times the measured."}, "notes": ["BoltzTraP2 interpolated the bands from 396 irreducible k-points. The sums over the Fermi surface are at 300 K, without spin–orbit coupling. The plasma frequency is Drude's, unscreened. All electrons are taken to have one mean free path λ, which isn't calculated. Correlations that make electrons heavier are left out.", "These are the figures of the magnetic order that is given, and can change much with that order.", "The remaining notes are on the crystal's structure and ground state.", "r²SCAN puts the magnetic metals Cr, Fe and Co too low in energy beside many of their compounds, so one that has been made can seem unstable, most of all where that element is among its competing phases.", "r²SCAN can give a metal moments that are too large, or that the real one lacks, and can choose the wrong order."], "values": {"plasma_frequency_eV": 2.48, "rms_fermi_velocity_1e5_m_per_s": 2.02, "resistivity_times_mean_free_path_1e-16_ohm_m2": 17.9, "lowest_plasma_frequency_eV": 2.22, "highest_plasma_frequency_eV": 2.6, "resistivity_times_mean_free_path_along_best_axis_1e-16_ohm_m2": 16.0, "resistivity_times_mean_free_path_along_worst_axis_1e-16_ohm_m2": 23.5, "spin_polarisation_of_current_percent": 20}, "structure": {"cell": {"a": 4.881, "c": 23.91}, "sites": [["Zr", "3a", 0, 0, 0], ["Zr", "3a", 0, 0, 0.1272], ["Zr", "3a", 0, 0, 0.5068], ["Nb", "3a", 0, 0, 0.6311], ["Co", "3a", 0, 0, 0.3152], ["Co", "3a", 0, 0, 0.8157], ["Co", "9b", 0.1666, 0.8334, 0.8992], ["Co", "9b", 0.1669, 0.8331, 0.3987]], "relaxed_in": "r²SCAN", "starting_structure": "a calculated one, made by putting other elements into a structure from the Materials Project or the Crystallography Open Database and relaxing it with the learned potential PET-OMat"}, "ground_state": {"method": "r²SCAN", "program": "dft", "energy_above_hull_meV_per_atom": 58, "magnetic_order": "ferromagnetic"}, "notes_on_the_results": {"notes": ["The plasma frequency is 2.60 eV in the ab plane and 2.22 along c, with a root mean square of 2.48.", "The resistivity times λ is 16.0 × 10⁻¹⁶ Ω m² in the ab plane and 23.5 along c, with a harmonic mean of 17.9.", "The mean plasma frequency is 1.92 eV for the majority spin and 1.57 eV for the minority spin, which add in squares. In these sums the two spins have 0.53 and 0.26 states per eV and atom, with root-mean-square velocities of 1.91 and 2.22 × 10⁵ m/s. With one relaxation time, the current's spin polarisation is 20%, in favour of the majority spin."]}, "run_times": {"this_property": ["r²SCAN single point with band energies, 6 runs (12 atoms, 784 k-points, spin-polarised): from 36 s (bands at 198 k-points) to 87 s (bands at 320 k-points) on 16 vCPUs (AMD EPYC), summing to 5.8 min.", "BoltzTraP2, band interpolation and Boltzmann transport, 3 runs (12 atoms): from 6 s (21 bands, 58 irreducible k-points) to 7 s (21 bands, 396 irreducible k-points) on 4 vCPUs (AMD EPYC), summing to 19 s.", "Together these used 94 vCPU-minutes."]}}